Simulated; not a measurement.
{"formula": "HfPd8", "space_group": "I4/mmm", "property": "electric field gradients and quadrupole couplings", "method": {"name": "r²SCAN", "program": "our DFT code", "known_error": "In our tests on 74 crystals, 83 quadrupole couplings of various elements lay typically 10% from the measured ones, and within 25% four times in five, though small ones can be far off."}, "notes": ["The gradients are for atoms at rest. Vzz is the tensor's principal value of largest size. A coupling is the size of eQVzz/h, for the isotope's tabulated quadrupole moment Q (Stone, IAEA, INDC(NDS)-0833, 2021). A site's number counts its element's sites in the structure's order.", "Spin–orbit coupling is left out, which can move the gradients at and beside Hf. In our tests it moved some heavy elements' by next to nothing, and Bi's in Bi₂Se₃ by over half."], "caution": "Some of these results are doubtful; see the notes after them.", "structure": {"cell": {"a": 8.366, "c": 3.943}, "sites": [["Hf", "2a", 0, 0, 0], ["Pd", "8h", 0.3339, 0.3339, 0], ["Pd", "8i", 0.3319, 0, 0]], "relaxed_in": "r²SCAN", "starting_structure": "a calculated one from the Alexandria database"}, "values": {"sites": {"Hf": {"Vzz_1e21_V_per_m2": -0.86, "asymmetry": 0.0, "Vzz_axis": "along c", "isotope": "177Hf", "quadrupole_coupling_size_MHz": 70.1, "highest_NQR_line_MHz": 15.0}, "Pd1": {"Vzz_1e21_V_per_m2": -4.29, "asymmetry": 0.12, "isotope": "105Pd", "quadrupole_coupling_size_MHz": 68.5, "highest_NQR_line_MHz": 20.5}, "Pd2": {"Vzz_1e21_V_per_m2": 4.61, "asymmetry": 0.08, "isotope": "105Pd", "quadrupole_coupling_size_MHz": 73.6, "highest_NQR_line_MHz": 22.0}}}, "ground_state": {"method": "r²SCAN", "program": "our DFT code", "energy_above_hull_meV_per_atom": 0, "magnetic_order": "none"}, "notes_on_the_results": {"notes": ["The gradient at Pd1 and Pd2 is what is left of large parts that cancel. In our repeats of gradients over 0.3 × 10²¹ V/m² that passed our other checks, our DFT code's and VASP's sizes differed by over a quarter at 3 of 36 sites of Pd and 12 of 55 of Pt.", "At Pd1 and Pd2, a coarser mesh of k-points may change the gradient by up to a quarter, or by 0.04 × 10²¹ V/m² where it is small."]}, "run_times": {"this_property": ["Our DFT code, r²SCAN single point with electric field gradients (9 atoms, 3,000 k-points): 22 s on 16 vCPUs (AMD EPYC).", "Our DFT code, r²SCAN single point with electric field gradients (9 atoms, 1,440 k-points): 69 s on 4 vCPUs (AMD EPYC).", "Together these used 10 vCPU-minutes."]}}